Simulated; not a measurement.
{"formula": "Sr2YAlTe5", "space_group": "Cmc2_1", "property": "point defect", "of": {"defect": "Te vacancy", "site": ["Te", "4a", 0, 0.5014, 0.4177]}, "method": {"name": "r²SCAN+rVV10 supercell at one k-point, searched from several starting structures in PBEsol, corrected for its size, and set against HSE06's band edges", "program": "VASP 6.6.1, with our DFT code for the band edges and the permittivity, and pydefect 0.10.1 for the correction", "known_error": "Seven anion vacancies' levels were 0.6 eV from measured ones on average; formation energies were 0.5 eV off for Schottky and Frenkel pairs, nearly all in halides, and a like calculation of neutral oxygen vacancies was 0.8 eV off."}, "notes": ["Only the nearest neighbours are listed, so longer bonds may be left out.", "The remaining notes are on the crystal's structure and ground state.", "The gap in r²SCAN+rVV10 is typically 20 to 30% too narrow, by our tests.", "With spin–orbit coupling a gap in r²SCAN+rVV10 is usually too narrow, so it needn't be nearer the real one than the gap without."], "caution": "Some of these results are doubtful; see the notes after them.", "structure": {"cell": {"a": 4.361, "b": 19.802, "c": 13.788}, "sites": [["Sr", "4a", 0, 0.1196, 0], ["Sr", "4a", 0, 0.1237, 0.3566], ["Y", "4a", 0, 0.2044, 0.6563], ["Al", "4a", 0, 0.4393, 0.255], ["Te", "4a", 0, 0.0429, 0.6451], ["Te", "4a", 0, 0.2945, 0.0046], ["Te", "4a", 0, 0.3124, 0.3172], ["Te", "4a", 0, 0.3554, 0.6767], ["Te", "4a", 0, 0.5014, 0.4177]], "relaxed_in": "r²SCAN+rVV10", "starting_structure": "a calculated one from the Alexandria database"}, "values": {"host_band_gap_eV": 1.76, "stable_charges": [2, 0], "further_charges_may_be_stable": true, "transition_levels": [{"charges": "+2/0", "above_valence_band_eV": 0.75, "below_conduction_band_eV": 1.02}], "formation_energy_with_fermi_level_at_valence_band_top_eV": {"+2": 0.04, "+1": 0.8, "0": 1.54}, "formation_energy_with_fermi_level_in_mid_gap_eV": 1.54, "growth_for_these_energies": {"favours_the_defect": "most", "chemical_potentials_from_elements_at_0_K_eV": {"Te": -0.97}, "in_equilibrium_with": ["the phases into which the crystal would decompose, in its place", "elemental Al", "solid SrTe from the Materials Project", "solid SrAl₂Te₄ (structure by analogy)"]}, "opposite_growth": {"chemical_potentials_from_elements_at_0_K_eV": {"Te": -0.07}, "in_equilibrium_with": ["the phases into which the crystal would decompose, in its place", "solid SrTe from the Materials Project", "solid SrY₂Te₄ (structure by analogy)", "solid YTe₃ from the Materials Project"], "adds_to_formation_energy_eV": 0.9}, "capture_of_a_carrier": {"charge_before": 2, "captures": "electron", "zero_phonon_line_eV": 1.01, "relaxation_energy_eV": 0.86, "mean_phonon_energy_meV": null, "huang_rhys_factor": null, "classical_barrier_to_nonradiative_capture_eV": null, "emission_peak_if_radiative_eV": null, "emission_width_at_300_K_eV": null}}, "ground_state": {"method": "r²SCAN+rVV10", "program": "our DFT code", "energy_above_hull_meV_per_atom": 9, "magnetic_order": "none"}, "notes_on_the_results": {"notes": ["Charges from +2 to 0 were calculated, in a supercell of 54 atoms whose images lie 11.9 Å apart. There, at one mean-value k-point, away from Γ, VASP relaxed eight defect structures with PBEsol, and then, with r²SCAN+rVV10, the best at each charge that the defect held. A relaxation stops, often at its first step in the second functional, once it is predicted to gain under 4 meV more in the first or 8 meV in the second, and that gain is counted. One that runs out of steps may have up to 50 meV left. The size correction (after Kumagai and Oba) uses a static permittivity of 13.4 to 14.5 by axis. Of three sites it is on the one that is lowest at a charge of +2, by 0.20 and 0.87 eV in PBEsol. Its other charges were started only there, and on another site its levels may differ. Of the five sites that Te has, only three were calculated.", "Aligned by the mean electrostatic potential, HSE06's valence-band top lies 0.25 eV below r²SCAN+rVV10's, and its conduction-band bottom 0.10 eV above r²SCAN+rVV10's, whose gap is 1.41 eV with the supercell's settings. These values leave out spin–orbit coupling, which narrows the ground state's gap by 0.24 eV. Unless it is said below, a deep level stays put while those edges move, so its depth changes by that edge's shift.", "The level (+2/0) takes more than one electron at once, but there the charge +1 lies 0.01 eV higher, so near that a negative U isn't shown.", "At a charge of +2, one Al atom nearby moves 1.3 Å away from the site, and then has 4 Te at 2.60 to 2.86 Å. At a charge of 0, its nearest Al (at first 2.56 Å away) moves about 0.7 Å inwards.", "These energies put the crystal 9 meV per atom above its competing phases of other formulas, which is within the functional's error, so it is taken as level with them, which narrows the chemical potentials' range or fixes them.", "At a charge of +2 the defect can capture an electron from the conduction-band bottom, which frees 1.01 eV. The atoms then rearrange, by 11.3 amu^½ Å in mass-weighted distance, and give 0.86 eV to phonons, so the emission peaks at 0.14 eV. Of that relaxation, 0.07 eV is the correction for the cell's size, mostly for the ions' polarisation beyond it. The motion and its forces are only those within the cell. An atom moves by 1.5 Å or more, so that distance is too long if a like site lies nearer. By the forces that set off that motion, the phonons' mean energy is 8 meV, and so the Huang–Rhys factor is 115. That makes the band 0.19 eV wide at half its height in the cold, and 0.50 eV at 300 K. The two states' parabolas cross 0.01 eV up, which is the classical barrier to capture without light. Any error in HSE06's gap passes into these energies. This capture is at the level (+2/+1), 0.76 eV above the valence-band top and 1.01 eV below the conduction-band bottom. That isn't among the levels above, since the state at a charge of +1 misses being stable by 0.01 eV where it comes nearest. In that state, with one unpaired electron and 36% of the atoms' spin on one Al, its nearest Al (at first 2.56 Å away) moves about 0.2 Å inwards. One pair of parabolas doesn't describe so long a move, so the phonons' energy, the Huang–Rhys factor and the barrier can't be trusted. By these energies so much of what the capture frees goes to phonons that it would hardly give light, so its peak and width are only for information. In our tests in GaN, this method's emission peaks were 0.15 to 0.9 eV too low.", "No run was made at a negative charge, since the search stops where PBEsol shows no level of the defect's own for more electrons, so such a state isn't ruled out."]}, "run_times": {"this_property": ["Our DFT code, r²SCAN single point, 2 runs (18 atoms): 27 s (20 k-points) and 69 s (80 k-points) on 4 vCPUs (AMD EPYC).", "Our DFT code, r²SCAN single point with band energies (18 atoms, 20 k-points, bands at 54 k-points): 29 s on 16 vCPUs (AMD EPYC).", "Our DFT code, r²SCAN single point with band energies, 3 runs (18 atoms): from 31 s (20 k-points, bands at 10 k-points) to 64 s (60 k-points, bands at 4 k-points) on 4 vCPUs, summing to 2.1 min.", "Our DFT code, HSE06 single point (18 atoms, 24 k-points): 4.6 min on 32 vCPUs (Intel Xeon).", "Our DFT code, r²SCAN DFPT Γ-point phonons, permittivity and Born charges with their ground state (18 atoms, 24 k-points, 162-point k-mesh for the density and further k-points of its own for the field's response): 4.7 min on 16 vCPUs (Intel Xeon).", "pydefect, finite-size charge corrections, 10 runs: 1 to 3 s each on 4 vCPUs (AMD EPYC), summing to 22 s.", "Its runs, timed or not, include those on the perfect crystal, and any on an element, but not those behind its hull of competing phases."]}}